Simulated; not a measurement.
{"formula": "NiO2", "space_group": "P-3m1", "property": "quasiparticle band gap", "method": {"name": "G₀W₀ from r²SCAN with the DFT code's correction for the incomplete basis, without phonons or spin–orbit coupling", "program": "The DFT code, with the basis correction from", "known_error": "In our tests on 9 compounds of Fe, Co or Ni, G₀W₀ from r²SCAN with the basis correction and the self-energy's diagonal alone missed 9 measured band gaps by 0.3 eV on average (by 35% in the median) and by 0.4 at worst, and was too wide in 8 and too narrow in 1. Spin–orbit coupling was included in 7 of those tests."}, "notes": ["If the gap lies between d levels of Ni, it is among the least sure in GW, and can change by over 0.5 eV with the functional that GW starts from.", "The quasiparticles' weights and the gaps between the same states are interpolated between the mesh's points, where other states can leak into them, and so are only rough.", "Coordinates of k are in the reciprocal axes of the conventional cell."], "caution": "Some of these results are doubtful; see the notes after them.", "structure": {"cell": {"a": 2.77, "c": 4.35}, "sites": [["Ni", "1a", 0, 0, 0], ["O", "2d", "1/3", "2/3", 0.2171]], "relaxed_in": "r²SCAN+U+rVV10 (U = 2.4 eV on Ni)", "starting_structure": "a guess, made by putting other elements into another crystal's structure, and relaxing or resizing it with learned potentials"}, "values": {"band_gap_eV": 1.9, "gap_type": "indirect", "valence_top_at": "near k = (0.04, 0.16, 0.14)", "conduction_bottom_at": "near k = (0, 0.29, 0.32)", "least_direct_gap_eV": 2.04, "least_direct_gap_at": "near k = (0, 0.27, 0.27)", "numerical_error_eV": 0.25, "quasiparticle_weight_at_valence_top": 0.66, "quasiparticle_weight_at_conduction_bottom": 0.67, "gap_between_the_same_states_in_r²SCAN_eV": 1.4, "gap_between_the_same_states_with_bare_exchange_eV": null}, "ground_state": {"method": "r²SCAN+U+rVV10", "program": "dft", "energy_above_hull_meV_per_atom": 156, "band_gap_eV": 1.49, "magnetic_order": "none"}, "notes_on_the_results": {"notes": ["G₀W₀ starts from r²SCAN without the U or rVV10, whose gap on this structure is 1.29 eV.", "In r²SCAN, G₀W₀'s two edge states come out about 0.1 eV farther apart than r²SCAN's own band edges, either because they are other states or because their levels are interpolated.", "On 486 k-points, with the screening and the empty bands cut off at 100 eV, G₀W₀'s gap is an unconverged 2.16 eV between the final edge states. Extrapolating the mesh, from 196 and 486 points, changes that by −0.01 eV. The DFT code's own correction for the incomplete basis, taken from two further runs on that finer mesh, one without it and one with it and with the program's own choice of bands and screening cutoff, changes it by −0.24 eV. An edge lies between the mesh's points, where the correction is interpolated. The numerical error is about ±0.25 eV, mostly from the basis. The basis's share of that error isn't measured for this crystal, but is taken as 40% of the correction, and at least 0.25 eV.", "An edge lies at a k-point that only the coarser mesh has, so the gap with bare exchange isn't given.", "The compact d levels of Ni converge very slowly with the basis in GW, so where they form a band edge, the gap rests on the DFT code's correction for that basis, and may be off by a few tenths of an eV.", "As is usual, this G₀W₀ takes only the self-energy's diagonal, and linearises the quasiparticle equation. The weights Z are from the runs without the basis correction.", "The DFT code gives the quasiparticle levels and their correction for the basis, and our own scripts extrapolate them in k-points and interpolate them onto a denser mesh of k-points.", "The remaining notes are on the crystal's structure and ground state.", "The crystal's relaxation began in space group C2/m with 3 atoms in the primitive cell, and ended within 0.03 Å of the higher symmetry of space group P-3m1."]}, "run_times": {"this_property": ["G₀W₀@r²SCAN quasiparticle energies with their ground state (3 atoms, 196 k-points, 81 bands, 100 eV screening cutoff): 22 s on 4 vCPUs (Intel Xeon).", "G₀W₀@r²SCAN quasiparticle energies with their ground state (3 atoms, 486 k-points, 81 bands, 100 eV screening cutoff): 26 s on 16 vCPUs (Intel Xeon).", "r²SCAN+U+rVV10 single point with band energies (3 atoms, 1,280 k-points, bands at 195 k-points): 9 s on 4 vCPUs (Intel Xeon).", "G₀W₀@r²SCAN quasiparticle energies without the basis correction, with their ground state (3 atoms, 486 k-points, 81 bands, 100 eV screening cutoff): 67 s on 4 vCPUs (Intel Xeon).", "G₀W₀@r²SCAN quasiparticle energies with the basis correction, with their ground state (3 atoms, 486 k-points, 69 bands, 100 eV screening cutoff): 69 s on 4 vCPUs (Intel Xeon).", "Together these used 18 vCPU-minutes."]}}